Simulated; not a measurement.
{"formula": "SnAs2Te4", "space_group": "R-3m", "property": "one free layer's structure and bands, and the energy to peel it off the crystal", "method": {"name": "r²SCAN+rVV10, with HSE06 for the gap that is marked so", "program": "dft", "known_error": "In our tests its exfoliation energies lay within the wide scatter of measurements for three crystals and 35% under the one measurement for a fourth, the gaps of 11 monolayers were on average a fifth narrower than tunnelling spectra give on a substrate (which itself narrows them), and the ionisation energies of three dichalcogenides were within 0.15 eV of the usual values on a substrate, so that with the narrow gaps their affinities came out 0.4 to 0.6 eV too large, while wide-gap BN's ionisation energy was 1.5 eV too small. Those tests were all without HSE06."}, "notes": ["The layer's other figures leave out spin–orbit coupling.", "The shortest contact between the crystal's layers is Te–Te.", "The layer was relaxed with about 14 Å of vacuum between its images, keeping its symmetry, and wasn't tested for distortions or unstable vibrations. Its cell is converged to about 0.3% by its stress, with any steps made between relaxations in fixed cells.", "The space group and the ground state are the bulk crystal's, as are the sizes of the errors in the later notes, though their warnings about the method hold for the layer too.", "The remaining notes are on the crystal's structure and ground state.", "The ground state's two gaps alone don't show whether spin–orbit coupling has inverted the bands.", "With spin–orbit coupling a gap in r²SCAN+rVV10 is usually too narrow, unless the bands are inverted, so it needn't be nearer the real one than the gap without."], "caution": "Some of these results are doubtful; see the notes after them.", "structure": {"free_layer": {"layer_group_in_its_standard_setting": "p-3m1", "cell": {"a": 4.141, "b": 4.141, "gamma": 120.0}, "columns": ["element", "x", "y", "height_Å"], "atoms": [["Sn", 0.0, 0.0, 0.0], ["As", 0.6667, 0.3333, -3.807], ["As", 0.3333, 0.6667, 3.807], ["Te", 0.0, 0.0, -5.323], ["Te", 0.3333, 0.6667, -1.971], ["Te", 0.6667, 0.3333, 1.971], ["Te", 0.0, 0.0, 5.323]], "relaxed_in": "r²SCAN+rVV10"}, "bulk_crystal": {"cell": {"a": 4.167, "c": 40.628}, "sites": [["Sn", "3a", 0, 0, 0], ["As", "6c", 0, 0, 0.4265], ["Te", "6c", 0, 0, 0.1304], ["Te", "6c", 0, 0, 0.2852]], "relaxed_in": "r²SCAN+rVV10", "starting_structure": "a calculated one from the Alexandria database"}}, "values": {"exfoliation_energy_meV_per_Å2": 21.7, "exfoliation_energy_meV_per_atom": 47, "layer_band_gap_eV": 0.56, "layer_gap_is_direct": null, "layer_least_direct_gap_eV": 0.61, "layer_least_direct_gap_at": "a point 0.1 of the way from Γ to M", "layer_band_gap_hse06_eV": 0.72, "layer_band_gap_with_spin_orbit_eV": 0.47, "layer_ionisation_energy_eV": 4.78, "layer_electron_affinity_eV": 4.22, "layer_magnetic_order": "none", "layer_thickness_between_outermost_nuclei_Å": 10.65, "layer_strain_when_freed_percent": -0.6, "layer_spacing_in_the_crystal_Å": 13.54, "shortest_contact_between_layers_Å": 3.81}, "ground_state": {"method": "r²SCAN+rVV10", "program": "dft", "energy_above_hull_meV_per_atom": 30, "magnetic_order": "none"}, "notes_on_the_results": {"notes": ["The layer's gap comes out indirect, with its valence top at a point 0.1 of the way from Γ to K and its conduction bottom at a point 0.1 of the way from Γ to M, but by under 0.1 eV, too little for the method to settle.", "In HSE06, by the DFT code, at the same positions and without spin–orbit coupling, the layer's gap is 0.72 eV, direct or nearly so. The crystal's gap in HSE06 is 0.42 eV.", "In the DFT code's r²SCAN+rVV10, the layer's gap is 0.47 eV with spin–orbit coupling and 0.56 eV without.", "The remaining notes are on the crystal's structure and ground state.", "In r²SCAN+rVV10, a gap as narrow as this crystal's is often half the real one, or less."]}, "run_times": {"this_property": ["r²SCAN+rVV10 single point, 7 runs (7 atoms): from 6 s (36 k-points, cell with vacuum) to 14 s (192 k-points) on 4 vCPUs (AMD EPYC), summing to 79 s.", "r²SCAN+rVV10 single point (7 atoms, 192 k-points): 10 s on 16 vCPUs (AMD EPYC).", "r²SCAN+rVV10 relaxation in a fixed cell, 3 runs (7 atoms, 64 k-points, cell with vacuum, 4 steps): 12 to 13 s each on 4 vCPUs (AMD EPYC), summing to 38 s.", "r²SCAN+rVV10 single point with band energies, 2 runs (7 atoms, 64 k-points, bands at 72 k-points, cell with vacuum): 11 to 12 s each on 16 vCPUs (AMD EPYC).", "r²SCAN+rVV10 single point with band energies, 10 runs (7 atoms, 64 k-points, cell with vacuum): from 10 s (bands at 19 k-points) to 16 s (bands at 42 k-points) on 4 vCPUs (AMD EPYC), summing to 2.1 min.", "HSE06 single point with band energies, 5 runs (7 atoms): from 26 s (100 k-points, bands at 12 k-points) to 60 s (98 k-points, bands at 7 k-points, cell with vacuum) on 16 vCPUs (AMD EPYC), summing to 3.2 min.", "r²SCAN+rVV10+SOC single point with band energies (7 atoms, 36 k-points, bands at 9 k-points, cell with vacuum): 11 s on 16 vCPUs (AMD EPYC).", "Together these used 80 vCPU-minutes."]}}